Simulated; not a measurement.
{"formula": "Be3(PO4)2·2H2O", "space_group": "C2/c", "property": "spin–orbit splittings at the band edges", "method": {"name": "r²SCAN with spin–orbit coupling", "program": "dft", "known_error": "In our tests on 11 semiconductors with no atom heavier than tellurium, r²SCAN's split-off energies were typically 5% under the measured ones (in Carrier and Wei, arXiv:cond-mat/0403409), while its gaps are usually too narrow, and its spin splittings have had only one test against measurement (Sakano et al., arXiv:1205.3005)."}, "notes": ["The bands, and so the gap, were made self-consistent with spin–orbit coupling, with no atom moved.", "The crystal has an inversion, which with time reversal keeps every level twofold, so no band's spins are split.", "The remaining notes are on the crystal's structure and ground state.", "The gap in r²SCAN is typically 20 to 30% too narrow, by our tests."], "structure": {"cell": {"a": 15.95, "b": 4.57, "c": 9.531, "beta": 94.36}, "sites": [["Be", "4e", 0, 0.1941, 0.25], ["Be", "8f", 0.2479, 0.0498, 0.1575], ["H", "8f", 0.0651, 0.3904, 0.6878], ["H", "8f", 0.0916, 0.3403, 0.0945], ["P", "8f", 0.1551, 0.0464, 0.3965], ["O", "8f", 0.0462, 0.4254, 0.1458], ["O", "8f", 0.0663, 0.0158, 0.8336], ["O", "8f", 0.1668, 0.0782, 0.0456], ["O", "8f", 0.1757, 0.3706, 0.3941], ["O", "8f", 0.219, 0.1123, 0.8026]], "relaxed_in": "r²SCAN", "starting_structure": "a measured one from the Crystallography Open Database"}, "values": {"r²SCAN_gap_without_the_coupling_eV": 6.69, "r²SCAN_gap_with_the_coupling_eV": 6.69, "valence_top_at": "Γ", "conduction_bottom_at": "Γ", "valence_spin_splitting_meV": 0, "valence_spin_splitting_coefficient_α_eV_Å": 0, "conduction_spin_splitting_meV": 0, "conduction_spin_splitting_coefficient_α_eV_Å": 0}, "ground_state": {"method": "r²SCAN", "program": "dft", "energy_above_hull_meV_per_atom": 0, "magnetic_order": "none"}, "notes_on_the_results": {"notes": ["Without the coupling, neither edge is a threefold level that lies clear of the other bands, so no split-off energy is given."]}, "run_times": {"this_property": ["r²SCAN+SOC single point with band energies (38 atoms, 30 k-points, with a search for the band edges over many further k-points): 17 s on 16 vCPUs (AMD EPYC)."]}}